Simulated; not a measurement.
{"formula": "KLiRhF5", "space_group": "C2/c", "property": "electric field gradients and quadrupole couplings", "method": {"name": "r²SCAN", "program": "dft", "known_error": "In our tests on 74 crystals, 83 quadrupole couplings of various elements lay typically 10% from the measured ones, and within 25% four times in five, though small ones can be far off."}, "notes": ["The gradients are for atoms at rest. Vzz is the tensor's principal value of largest size. A coupling is the size of eQVzz/h, for the isotope's tabulated quadrupole moment Q (Stone, IAEA, INDC(NDS)-0833, 2021). A site's number counts its element's sites in the structure's order.", "The remaining notes are on the crystal's structure and ground state.", "In our tests on compounds of Rh, Ir, Pd, Pt or Au with oxygen or a halogen, the gap in r²SCAN was typically 30 to 50% narrower than HSE06's, which may itself be too wide."], "caution": "Some of these results are doubtful; see the notes after them.", "structure": {"cell": {"a": 6.834, "b": 9.589, "c": 7.373, "beta": 112.22}, "sites": [["K", "4e", 0, 0.3444, 0.25], ["Li", "4e", 0, 0.6923, 0.25], ["Rh", "4a", 0, 0, 0], ["F", "4e", 0, 0.0752, 0.25], ["F", "8f", 0.094, 0.1905, 0.6006], ["F", "8f", 0.205, 0.431, 0.923]], "relaxed_in": "r²SCAN", "starting_structure": "a calculated one from the Alexandria database"}, "values": {"sites": {"K": {"Vzz_1e21_V_per_m2": 3.03, "asymmetry": 0.22, "isotope": "39K", "quadrupole_coupling_size_MHz": 4.41, "highest_NQR_line_MHz": 2.22}, "Li": {"Vzz_1e21_V_per_m2": 0.053, "asymmetry": 0.65, "Vzz_axis": "at 48° to its shortest bond (to F)", "isotope": "7Li", "quadrupole_coupling_size_MHz": 0.051, "highest_NQR_line_MHz": 0.027}, "Rh": {"Vzz_1e21_V_per_m2": 4.74, "asymmetry": 0.95}, "F1": {"Vzz_1e21_V_per_m2": 17.3, "asymmetry": 0.58}, "F2": {"Vzz_1e21_V_per_m2": 15.0, "asymmetry": 0.03}, "F3": {"Vzz_1e21_V_per_m2": 15.3, "asymmetry": 0.07}}}, "ground_state": {"method": "r²SCAN", "program": "dft", "energy_above_hull_meV_per_atom": 22, "magnetic_order": "none"}, "notes_on_the_results": {"notes": ["Where the asymmetry is near 1, Vzz's sign and axis say little."]}, "run_times": {"this_property": ["r²SCAN single point with electric field gradients (16 atoms, 180 k-points): 11 s on 16 vCPUs (Intel Xeon)."]}}